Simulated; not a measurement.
{"formula": "SiO2", "space_group": "R-3", "property": "Bader charges", "method": {"name": "r²SCAN, with Bader's analysis of the density", "program": "our DFT code", "known_error": "In our tests on over 100 crystals, our DFT code's and VASP's mean charges of an element differed by 0.01 e in the median, and by about 0.3 e at most, in perchlorates, where our DFT code's match a calculation with all the electrons."}, "notes": ["A Bader charge is not an oxidation state: in a salt it's usually smaller, and in an alloy it also counts how the atoms share the space.", "Our own script averages the atoms' charges, and gives any maximum of the density on a bond between two like atoms of a non-metal or metalloid to those atoms.", "The remaining notes are on the crystal's structure and ground state.", "The gap in r²SCAN is typically 20 to 30% too narrow, by our tests."], "caution": "The crystal's structure or ground state is in some doubt; see the notes after the results.", "structure": {"cell": {"a": 12.51, "c": 7.118}, "sites": [["Si", "18f", 0.0186, 0.2512, 0.036], ["O", "18f", 0.022, 0.7268, 0.7597], ["O", "18f", 0.0946, 0.8673, 0.0637]], "relaxed_in": "r²SCAN", "starting_structure": "a calculated one from the Materials Project"}, "values": {"mean_charges_e": {"Si": 3.37, "O": -1.68}, "mean_basin_volumes_Å3": {"Si": 2.7, "O": 18.5}}, "ground_state": {"method": "r²SCAN", "program": "our DFT code", "energy_above_hull_meV_per_atom": 16, "magnetic_order": "none"}, "notes_on_the_results": {"notes": ["The basins leave out 26% of the cell, where the density is under 0.001 electrons per bohr³.", "The remaining notes are on the crystal's structure and ground state.", "The crystal lies 16 meV per atom above another structure of this formula, a measured one (COD 9005017) in space group P3_221."]}, "run_times": {"this_property": ["Our DFT code, r²SCAN single point with Bader charges (18 atoms, 135 k-points): 22 s on 4 vCPUs (AMD EPYC)."]}}